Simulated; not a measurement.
{"formula": "Cu3POSe3", "space_group": "Cm", "property": "orbital make-up of the electronic states", "method": {"name": "r²SCAN, with Löwdin's projections of the states", "program": "our DFT code", "known_error": "In our tests on 61 crystals, our DFT code and VASP agreed within 0.05 eV on a centre and 1 point on a share nine times in ten, but another choice of orbitals often changes a share by 10 to 60% of itself, and typically moves a centre by 0.1 eV, or by 0.3 for an early metal's d and 0.7 for a metal's p."}, "notes": ["Our DFT code projects the states on free atoms' orbitals, made orthogonal by Löwdin's method, and our own script averages over energy, so counts and shares are approximate.", "A shell's centre is the mean energy of the middle 80% of its filled states, over all its element's atoms, and its marks are the means around their 10% and 90% points. Its count includes its share of the bonds, so a formally empty shell has one too.", "What a shell has below the lowest energy that is counted, as in the 2s bands of N, O and F, is left out, so its count can be short.", "Energies are from the valence-band top, and states are counted down to −12 eV. A shell may have gaps between its marks, so its centre is a mean and needn't be a level. Weight in a distant band can pull a mark far out, and the centre too.", "The shares of the highest filled and the lowest empty state are means over any states that are degenerate with them. Those within 0.3 eV can differ, since a flatter band nearby can outweigh that state.", "These states are calculated without spin–orbit coupling, which would split Se 4p.", "The remaining notes are on the crystal's structure and ground state.", "r²SCAN binds monovalent Cu in oxides too weakly against divalent Cu and the metal, by about 0.1 eV for each Cu atom in our test against measurement. So it makes Cu₂O unstable against CuO and Cu, though the real one is stable.", "r²SCAN puts Cu's and Ag's filled d levels too high, so such a compound's gap is typically 0.6 to 1.1 eV too narrow, and can close."], "caution": "Some of these results are doubtful; see the notes after them.", "values": {"filled_shells": {"Cu 3d": {"electrons_per_atom": 9.8, "centre_eV": -2.32, "lower_mark_eV": -4.0, "upper_mark_eV": -1.3}, "P 3p": {"electrons_per_atom": 1.9, "centre_eV": -6.61, "lower_mark_eV": -7.7, "upper_mark_eV": -2.5}, "O 2p": {"electrons_per_atom": 5.0, "centre_eV": -6.13, "lower_mark_eV": -8.8, "upper_mark_eV": -3.3}, "Se 4p": {"electrons_per_atom": 4.6, "centre_eV": -4.29, "lower_mark_eV": -7.1, "upper_mark_eV": -1.1}}, "shares_within_0.3_eV_of_the_valence_band_top_percent": {"Se 4p": 52, "Cu 3d": 43, "P 3p": 1, "the rest": 3}, "shares_within_0.3_eV_of_the_conduction_band_bottom_percent": {"Se 4p": 28, "Cu 3d": 9, "P 3p": 4, "O 2p": 1, "the rest": 58}, "shares_of_the_highest_filled_state_percent": {"Se 4p": 56, "Cu 3d": 41, "the rest": 2}, "shares_of_the_lowest_empty_state_percent": {"Se 4p": 20, "Cu 3d": 10, "P 3p": 1, "the rest": 69}}, "structure": {"cell": {"a": 8.215, "b": 7.454, "c": 6.353, "beta": 129.07}, "sites": [["Cu", "2a", 0, 0, 0], ["Cu", "4b", 0.1694, 0.282, 0.5932], ["P", "2a", 0.6441, 0, 0.1264], ["O", "2a", 0.5835, 0, 0.31], ["Se", "2a", 0.9981, 0, 0.364], ["Se", "4b", 0.0346, 0.264, 0.8372]], "relaxed_in": "r²SCAN", "starting_structure": "a calculated one from the Open Quantum Materials Database"}, "ground_state": {"method": "r²SCAN", "program": "our DFT code", "energy_above_hull_meV_per_atom": 122, "magnetic_order": "none"}, "notes_on_the_results": {"notes": ["The rest of the states lies in shells that aren't named, such as most elements' outer s, or in no orbital, as between the atoms. At the conduction-band bottom it is so large that the named shells are a poor description. Most metals' empty p shells aren't projected on, so their neighbours' counts and shares take in part of that weight."]}, "run_times": {"this_property": ["Our DFT code, r²SCAN single point with density of states (8 atoms, 6×6×6 k-mesh, 12×12×12 k-mesh for the density of states): 38 s on 16 vCPUs (AMD EPYC)."]}}